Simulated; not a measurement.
{"formula": "Ca2AgZn4Si3", "space_group": "P-4m2", "property": "optical response and colour of a metal", "method": {"name": "r²SCAN", "program": "dft", "known_error": "In our tests on 21 metals, its reflectance near 633 nm missed the measured one by 4 percentage points in the median, but by 19 to 28 in copper, TiN and AuAl₂, and in an earlier test by 38 in VN."}, "notes": ["The spectrum is that of independent particles, without local fields or spin–orbit coupling. The free electrons' damping isn't calculated, but taken as 0.1 eV. The transitions between bands are smeared by 0.1 eV, and their lifetimes, which would smooth peaks and dips, are left out.", "A reflectance is a flat surface's at normal incidence, and the colour is that of its mirror reflection in daylight. They and ε are means over polarisations. The film is free-standing and has that mean ε, and the sunlight is AM1.5G. The sphere is far smaller than the wavelength, and a value for a range is a mean over photon energy. The dip is the lowest clear local minimum from 390 to 750 nm, and its place is only rough.", "The lowest plasmon is taken as the first energy at which ε₁ rises through zero with an ε₂ under 2, or under 5 if that zero is sharp. The strongest peak of energy loss can lie far higher. Over 8 eV ε₁ often grazes zero, so the plasmon can be many eV wide, and another zero could have counted. Its energy hasn't been tested against measurement."], "values": {"unscreened_plasma_energy_of_free_electrons_eV": 4.47, "least_unscreened_plasma_energy_over_polarisations_eV": 2.6, "polarisation_of_plasmon_and_onset": "across c", "lowest_plasmon_eV": 13.72, "interband_onset_eV": null, "reflectance_percent": {"450 nm": 52, "550 nm": 46, "633 nm": 42, "650 nm": 42}, "permittivity_at_633_nm": {"ε1": 5.9, "ε2": 15}, "dip_in_reflectance": {"wavelength_nm": 660, "reflectance_percent": 42}, "interband_ε2": {"0.5 eV": 19, "0.75 eV": 13, "1 eV": 18, "1.25 eV": 16, "1.5 eV": 14, "2 eV": 14, "3 eV": 21, "5 eV": 7.1}, "colour_CIELAB": {"L*": 73, "a*": -1, "b*": -6, "C*": 7}, "sunlight_absorbed_by_an_opaque_piece_percent": 47, "daylight_through_a_10_nm_film_percent": 26, "width_of_hyperbolic_range_eV": 0.3, "absorption_of_a_small_sphere_in_water_um2_per_um3": {"400 to 700 nm": 11, "700 to 1350 nm": 8.2}, "mean_interband_ε2_from_800_to_2500_nm": 16}, "structure": {"cell": {"a": 4.116, "c": 10.732}, "sites": [["Ca", "2g", 0, 0.5, 0.256], ["Ag", "1a", 0, 0, 0], ["Zn", "1c", 0.5, 0.5, 0.5], ["Zn", "1d", 0, 0, 0.5], ["Zn", "2g", 0, 0.5, 0.8579], ["Si", "1b", 0.5, 0.5, 0], ["Si", "2g", 0, 0.5, 0.6355]], "relaxed_in": "r²SCAN", "starting_structure": "a calculated one from the Alexandria database"}, "ground_state": {"method": "r²SCAN", "program": "dft", "energy_above_hull_meV_per_atom": 38, "magnetic_order": "none"}, "notes_on_the_results": {"notes": ["The free electrons' plasma energy is 4.47 eV (5.2 across c and 2.6 along c). The plasmon is given for light polarised across c, where the crystal conducts best. That polarisation's ε₁ first rises through zero at 1.51 eV, but with an ε₂ of 9.9 that is too damped to count as a plasmon. The lowest zero that is sharp, or has little loss, is the plasmon at 13.72 eV.", "Up to 8 eV, the mean ε₂ of the transitions between bands has a local peak of 22 at 2.8 eV. For light polarised across c, the ε₂ of the transitions between bands is already over 1 at 0.3 eV, the lowest energy that is looked at, so no onset is given. A clear window, in which it stays under 1 just above the plasmon, is looked for only where the plasmon lies under 5 eV.", "At 633 nm, by axis, ε is 8.2 + 9.0i across c and 1.3 + 25i along c. Depending on the polarisation, it reflects 35% across c and 57% along c, a contrast of 22 points.", "Between 0.5 and 5 eV, a small sphere of it in water absorbs with its most prominent peak at 1.48 eV, where its cross-section for each volume is 11 μm² per μm³ and ε is −0.69 + 10i for the polarisation that absorbs most. By 5 eV that cross-section has risen further, to 74. The sphere's plasmon needs ε₁ near −3.5 and a small ε₂.", "From 0.59 eV to 0.89 eV the crystal is hyperbolic: ε₁ is negative for one polarisation and positive for another, and in both larger in size than ε₂. The loss matters least at 0.72 eV, where ε is −42 + 18i across c and 26 + 17i along c. Its lower end is set by the positive ε₁, and just beyond it ε is 15 + 16i along c. Its upper end is set by the positive ε₁, and just beyond it ε is 29 + 30i along c."]}, "run_times": {"this_property": ["r²SCAN single point with independent-particle optics (10 atoms, 324 k-points, 162-point k-mesh for the optics, 115 bands, k·p interpolation between the k-points): 76 s on 4 vCPUs (AMD EPYC)."]}}